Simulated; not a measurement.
{"formula": "C7H8BrCuNO", "space_group": "P-1", "property": "orbital make-up of the electronic states", "method": {"name": "r²SCAN+rVV10, with Löwdin's projections of the states", "program": "our DFT code", "known_error": "In our tests on 61 crystals, our DFT code and VASP agreed within 0.05 eV on a centre and 1 point on a share nine times in ten, but another choice of orbitals often changes a share by 10 to 60% of itself, and typically moves a centre by 0.1 eV, or by 0.3 for an early metal's d and 0.7 for a metal's p."}, "notes": ["Our DFT code projects the states on free atoms' orbitals, made orthogonal by Löwdin's method, and our own script averages over energy, so counts and shares are approximate.", "A shell's centre is the mean energy of the middle 80% of its filled states, over all its element's atoms, and its marks are the means around their 10% and 90% points. Its count includes its share of the bonds, so a formally empty shell has one too.", "Energies are from the valence-band top, and states are counted down to −12 eV. A shell may have gaps between its marks, so its centre is a mean and needn't be a level. Weight in a distant band can pull a mark far out, and the centre too.", "The shares of the highest filled and the lowest empty state are means over any states that are degenerate with them. Those within 0.3 eV can differ, since a flatter band nearby can outweigh that state.", "The rest of the states lies in shells that aren't named, such as most elements' outer s, or in no orbital, as between the atoms. Most metals' empty p shells aren't projected on, so their neighbours' counts and shares take in part of that weight.", "These states are calculated without spin–orbit coupling, which would split Br 4p.", "The remaining notes are on the crystal's structure and ground state.", "r²SCAN binds monovalent Cu in oxides too weakly against divalent Cu and the metal, by about 0.1 eV for each Cu atom in our test against measurement. So it makes Cu₂O unstable against CuO and Cu, though the real one is stable. r²SCAN binds monovalent Cu in halides too weakly against divalent Cu and the metal, by 0.3 to 0.5 eV for each Cu atom in our tests against measurement. So it makes the real CuCl, CuBr and CuI unstable, and halides with less Cu too stable.", "Without a U, the gap in r²SCAN+rVV10 of a compound with moments on an open d shell can be several times too narrow.", "r²SCAN+rVV10 can choose the wrong magnetic order, or give one to a crystal that really has none."], "caution": "Some of these results are doubtful; see the notes after them.", "structure": {"cell": {"a": 4.079, "b": 8.348, "c": 11.468, "alpha": 90.95, "beta": 90.45, "gamma": 97.96}, "sites": [["N", "2i", 0.0064, 0.1171, 0.2429], ["H", "2i", -0.0021, 0.5075, 0.1817], ["H", "2i", 0.1403, 0.6641, 0.4507], ["H", "2i", 0.1902, 0.9432, 0.1435], ["H", "2i", 0.2297, 0.3868, 0.469], ["H", "2i", 0.2619, 0.4177, -0.0012], ["H", "2i", 0.2745, 0.5611, 0.642], ["H", "2i", 0.3632, 0.1322, 0.9796], ["H", "2i", 0.4435, 0.7673, 0.6248], ["Cu", "2i", 0.0874, 0.0312, 0.628], ["C", "2i", 0.0013, 0.6977, 0.5266], ["C", "2i", 0.0449, 0.3838, 0.1687], ["C", "2i", 0.0491, 0.728, 0.7448], ["C", "2i", 0.153, 0.0692, 0.1465], ["C", "2i", 0.1927, 0.334, 0.0685], ["C", "2i", 0.2136, 0.6841, 0.6357], ["C", "2i", 0.2496, 0.1742, 0.0573], ["O", "2i", 0.0678, 0.1425, 0.4844], ["Br", "2i", 0.4034, 0.2465, 0.7339]], "relaxed_in": "r²SCAN+rVV10", "starting_structure": "a measured one from the Crystallography Open Database"}, "values": {"filled_shells": {"N 2p": {"electrons_per_atom": 3.6, "centre_eV": -5.65, "lower_mark_eV": -10.8, "upper_mark_eV": -2.3}, "H 1s": {"electrons_per_atom": 0.7, "centre_eV": -6.1, "lower_mark_eV": -10.6, "upper_mark_eV": -2.8}, "Cu 3d": {"electrons_per_atom": 9.3, "centre_eV": -2.13, "lower_mark_eV": -4.1, "upper_mark_eV": -0.7}, "C 2p": {"electrons_per_atom": 2.8, "centre_eV": -5.57, "lower_mark_eV": -10.0, "upper_mark_eV": -2.1}, "O 2p": {"electrons_per_atom": 4.9, "centre_eV": -3.77, "lower_mark_eV": -7.7, "upper_mark_eV": -0.5}, "Br 4p": {"electrons_per_atom": 5.6, "centre_eV": -1.51, "lower_mark_eV": -3.1, "upper_mark_eV": -0.5}}, "shares_within_0.3_eV_of_the_valence_band_top_percent": {"Cu 3d": 36, "Br 4p": 25, "O 2p": 15, "N 2p": 9, "C 2p": 5, "H 1s": 2, "the rest": 7}, "shares_within_0.3_eV_of_the_conduction_band_bottom_percent": {"Cu 3d": 52, "O 2p": 18, "Br 4p": 13, "N 2p": 6, "C 2p": 3, "H 1s": 2, "the rest": 6}, "shares_of_the_highest_filled_state_percent": {"Cu 3d": 33, "Br 4p": 28, "O 2p": 18, "N 2p": 8, "C 2p": 5, "H 1s": 2, "the rest": 6}, "shares_of_the_lowest_empty_state_percent": {"Cu 3d": 52, "O 2p": 18, "Br 4p": 12, "N 2p": 6, "C 2p": 3, "H 1s": 2, "the rest": 6}}, "ground_state": {"method": "r²SCAN+rVV10", "program": "our DFT code", "energy_above_hull_meV_per_atom": 221, "magnetic_order": "antiferromagnetic"}, "notes_on_the_results": {"notes": ["What a shell has below the lowest energy that is counted, as in the 2s bands of N, O and F, is left out, so its count can be short. That limit may run through a band here, so the marks and centres of N 2p, H 1s and C 2p may depend on it."]}, "run_times": {"this_property": ["Our DFT code, r²SCAN+rVV10 single point with density of states (76 atoms, 36 k-points, 280-point k-mesh for the density of states, spin-polarised): 5.1 min on 16 vCPUs (AMD EPYC)."]}}